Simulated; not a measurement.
{"formula": "Ba2AlTe4", "space_group": "P2_1/m", "property": "plasma frequency and Fermi velocity", "method": {"name": "r²SCAN+rVV10", "program": "The DFT code and BoltzTraP2 26.3.1", "known_error": "In our tests on 28 metals, its plasma frequencies missed the measured ones by 13% in the median and were mostly too high, most of all in the magnets Fe and FeSn, at 1.7 and 2.6 times the measured."}, "notes": ["BoltzTraP2 interpolated the bands from 320 irreducible k-points. The sums over the Fermi surface are at 300 K, without spin–orbit coupling. The plasma frequency is Drude's, unscreened. All electrons are taken to have one mean free path λ, which isn't calculated. Correlations that make electrons heavier are left out."], "caution": "Some of these results are doubtful; see the notes after them.", "structure": {"cell": {"a": 8.034, "b": 6.759, "c": 9.853, "beta": 107.74}, "sites": [["Ba", "2e", 0.219, 0.25, 0.4274], ["Ba", "2e", 0.2627, 0.25, 0.9439], ["Al", "2e", 0.7522, 0.25, 0.8092], ["Te", "2e", 0.8994, 0.25, 0.0804], ["Te", "2e", 0.9233, 0.25, 0.6253], ["Te", "4f", 0.4914, 0.5085, 0.7346]], "relaxed_in": "r²SCAN+rVV10", "starting_structure": "a calculated one from the Alexandria database"}, "values": {"plasma_frequency_eV": 3.0, "rms_fermi_velocity_1e5_m_per_s": 13.4, "resistivity_times_mean_free_path_1e-16_ohm_m2": 73.0, "lowest_plasma_frequency_eV": 0.1, "highest_plasma_frequency_eV": 5.2, "resistivity_times_mean_free_path_along_best_axis_1e-16_ohm_m2": 24.3, "resistivity_times_mean_free_path_along_worst_axis_1e-16_ohm_m2": null}, "ground_state": {"method": "r²SCAN+rVV10", "program": "dft", "energy_above_hull_meV_per_atom": 17, "magnetic_order": "none"}, "notes_on_the_results": {"notes": ["The plasma frequency is 5.20 eV along b and 0.10 across that direction, with a root mean square of 3.00. On their own k-mesh, these sums have 0.070 states per eV and atom at the Fermi level.", "The resistivity times λ is 24.3 × 10⁻¹⁶ Ω m² along b, 62000 at 4° from c and 66000 at 4° from the normal to the bc plane, with a harmonic mean of 73.0. A product of over 999 isn't given as a value, since it is only rough, and the k-mesh's noise can make it far too low.", "A plasma frequency under 0.2 eV may be mostly the k-mesh's noise.", "Its free electrons move almost only along one direction. Such a metal often opens a gap by a Peierls distortion, which needs a larger cell or less symmetry than the relaxation allows."]}, "run_times": {"this_property": ["r²SCAN+rVV10 single point with band energies, 5 runs (14 atoms, 100 k-points): from 23 s (bands at 48 k-points) to 54 s (bands at 126 k-points) on 16 vCPUs, summing to 3.2 min.", "BoltzTraP2, band interpolation and Boltzmann transport, 3 runs (14 atoms, 2 bands): from 2 s (48 irreducible k-points) to 2 s (320 irreducible k-points) on 4 vCPUs (Intel Xeon), summing to 6 s.", "Together these used 52 vCPU-minutes."]}}